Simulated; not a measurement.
{"formula": "C7H12Cl3NO4S", "space_group": "P-1", "property": "orbital make-up of the electronic states", "method": {"name": "r²SCAN+rVV10, with Löwdin's projections of the states", "program": "our DFT code", "known_error": "In our tests on 61 crystals, our DFT code and VASP agreed within 0.05 eV on a centre and 1 point on a share nine times in ten, but another choice of orbitals often changes a share by 10 to 60% of itself, and typically moves a centre by 0.1 eV, or by 0.3 for an early metal's d and 0.7 for a metal's p."}, "notes": ["Our DFT code projects the states on free atoms' orbitals, made orthogonal by Löwdin's method, and our own script averages over energy, so counts and shares are approximate.", "A shell's centre is the mean energy of the middle 80% of its filled states, over all its element's atoms, and its marks are the means around their 10% and 90% points. Its count includes its share of the bonds, so a formally empty shell has one too.", "Energies are from the valence-band top, and states are counted down to −12 eV. A shell may have gaps between its marks, so its centre is a mean and needn't be a level. Weight in a distant band can pull a mark far out, and the centre too.", "The shares of the highest filled and the lowest empty state are means over any states that are degenerate with them. Those within 0.3 eV can differ, since a flatter band nearby can outweigh that state.", "The rest of the states lies in shells that aren't named, such as most elements' outer s, or in no orbital, as between the atoms.", "The remaining notes are on the crystal's structure and ground state.", "In a crystal of molecules, the gap in r²SCAN+rVV10 was typically 35 to 45% narrower than by G₀W₀ in our tests."], "caution": "Some of these results are doubtful; see the notes after them.", "structure": {"cell": {"a": 5.824, "b": 8.838, "c": 12.452, "alpha": 73.73, "beta": 87.72, "gamma": 85.59}, "sites": [["C", "2i", 0.0235, 0.0248, 0.2336], ["C", "2i", 0.1205, 0.0195, 0.6537], ["C", "2i", 0.2013, 0.5118, 0.397], ["C", "2i", 0.2988, 0.3706, 0.359], ["C", "2i", 0.3885, 0.4755, 0.7647], ["C", "2i", 0.4132, 0.4192, 0.2428], ["C", "2i", 0.4939, 0.74, 0.034], ["H", "2i", 0.0084, 0.3032, 0.6509], ["H", "2i", 0.155, 0.2987, 0.3565], ["H", "2i", 0.2432, 0.5401, 0.7155], ["H", "2i", 0.2786, 0.4794, 0.1845], ["H", "2i", 0.3346, 0.6836, 0.0324], ["H", "2i", 0.3564, 0.2191, 0.5159], ["H", "2i", 0.4348, 0.6554, 0.5281], ["H", "2i", 0.4674, 0.8289, 0.0798], ["H", "2i", 0.4535, 0.2028, 0.0519], ["H", "2i", 0.4399, 0.809, 0.5803], ["H", "2i", 0.4385, 0.3734, 0.7331], ["H", "2i", 0.4748, 0.3127, 0.2194], ["O", "2i", 0.0663, 0.6056, 0.3226], ["O", "2i", 0.143, 0.1653, 0.6132], ["O", "2i", 0.2478, 0.5313, 0.4868], ["O", "2i", 0.1944, 0.9108, 0.6154], ["N", "2i", 0.4571, 0.2743, 0.4467], ["S", "2i", 0.2744, 0.4024, 0.9057], ["Cl", "2i", 0.0505, 0.0884, 0.8548], ["Cl", "2i", 0.0171, 0.7722, 0.8378], ["Cl", "2i", 0.3222, 0.9768, 0.2738]], "relaxed_in": "r²SCAN+rVV10", "starting_structure": "a measured one from the Crystallography Open Database"}, "values": {"filled_shells": {"C 2p": {"electrons_per_atom": 2.5, "centre_eV": -5.96, "lower_mark_eV": -9.2, "upper_mark_eV": -3.2}, "H 1s": {"electrons_per_atom": 0.6, "centre_eV": -6.46, "lower_mark_eV": -10.6, "upper_mark_eV": -3.3}, "O 2p": {"electrons_per_atom": 4.6, "centre_eV": -4.55, "lower_mark_eV": -8.7, "upper_mark_eV": -1.9}, "N 2p": {"electrons_per_atom": 3.9, "centre_eV": -8.22, "lower_mark_eV": -10.3, "upper_mark_eV": -5.1}, "S 3p": {"electrons_per_atom": 4.0, "centre_eV": -2.08, "lower_mark_eV": -6.0, "upper_mark_eV": -0.1}, "Cl 3p": {"electrons_per_atom": 5.0, "centre_eV": -3.81, "lower_mark_eV": -7.5, "upper_mark_eV": -2.3}}, "shares_within_0.3_eV_of_the_valence_band_top_percent": {"S 3p": 83, "H 1s": 7, "C 2p": 5, "Cl 3p": 2, "the rest": 2}, "shares_within_0.3_eV_of_the_conduction_band_bottom_percent": {"Cl 3p": 35, "C 2p": 25, "O 2p": 9, "H 1s": 1, "the rest": 29}, "shares_of_the_highest_filled_state_percent": {"S 3p": 85, "H 1s": 6, "C 2p": 5, "Cl 3p": 2, "the rest": 2}, "shares_of_the_lowest_empty_state_percent": {"Cl 3p": 33, "C 2p": 23, "O 2p": 10, "H 1s": 2, "S 3p": 1, "the rest": 31}}, "ground_state": {"method": "r²SCAN+rVV10", "program": "our DFT code", "energy_above_hull_meV_per_atom": 217, "magnetic_order": "none"}, "notes_on_the_results": {"notes": ["What a shell has below the lowest energy that is counted, as in the 2s bands of N, O and F, is left out, so its count can be short. That limit may run through a band here, so the marks and centres of H 1s and N 2p may depend on it.", "The remaining notes are on the crystal's structure and ground state.", "The crystal's relaxation moved far from the starting structure.", "Its volume ends 7% smaller than in the measured structure from which it began. The calculation leaves out thermal and zero-point expansion."]}, "run_times": {"this_property": ["Our DFT code, r²SCAN+rVV10 single point with density of states (56 atoms, 45 k-points, 350-point k-mesh for the density of states): 2.2 min on 16 vCPUs (AMD EPYC)."]}}